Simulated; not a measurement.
{"material": "amorphous Al₀.₉Ga₀.₁O₁.₅ on InAlAs₂", "family": "amorphous insulators on silicon, germanium and other cubic channels", "design": {"channel": "InAlAs2", "host": "Al", "guest": "Ga", "share": 0.1, "nitrogen": 0}, "what": "one periodic stack of amorphous Al₀.₉Ga₀.₁O₁.₅ and InAlAs₂(001), with two interfaces", "formula": "Al85Ga7In24As40O114", "method": "A stack is periodic, with two abrupt interfaces on InAlAs₂(001), and has no native oxide, interlayer, hydrogen or fixed charge. Both of the channel's faces end in Al and In. The insulator has just enough extra anions to take the electrons of the faces' cut bonds. The channel is an unstrained, ordered cell of eight atoms, and not a random alloy. The insulator was melted and quenched between the faces by the learned potential PET-MAD, with every mass set to 25 u, under restraints that keep the channel whole, its back bonds free of anions, the anions apart and the film unpolarised. Then r²SCAN relaxed it for up to about eight steps at one k-point, with the channel's inner planes held, and lined up the two sides by the potentials at their atoms. The insulator's edges are medians over 6 cells of the glass alone, which PET-MAD quenched and r²SCAN relaxed. They are from PBE0 with 1/ε∞ of exact exchange, in one snapshot of PET-MAD's zero-point and 300 K vibrations. The channel's edges are HSE06's at r²SCAN's lattice, with the valence edge raised as spin–orbit coupling raises r²SCAN's. The code is our DFT code, but for the channel's lattice and spin–orbit shift and the glass's ε∞, which are VASP's.", "check_against_measurements": {"summary": "This method failed its check, against internal photoemission from one group on 12 channels and photoemission from seven groups on silicon. Between channels, a change in the insulator's conduction edge over the channel's valence edge was 0.68 eV off (root mean square), where 0.5 was allowed and predicting no change gives 0.70. A change of insulator was 0.69 eV off for electrons, against 0.64, and 0.87 for holes, against 0.92. Without silica, both were about twice as far off as predicting no change. Against internal photoemission, the conduction edges of insulators other than silica lay 0.5 eV too low on silicon, on average, and 0.5 eV too high on germanium. Barriers for holes were 0.7 eV too high on average, and Al₂O₃'s and HfO₂'s on silicon 0.9 to 2.3 eV too high. Nine of the alloy channels weren't compared, SiGe among them. The channel's gap, which the barrier for electrons subtracts, is unchecked, as are the density, the permittivity and the bonds.", "properties": {}}, "caveats": ["The potential feels no long-range field, and it sets where the ions near the interface end up, and so the interface's dipole. Melting eight pairs again in r²SCAN moved their mean barriers by up to 0.7 eV, and the standard errors leave that out.", "A stack has a gap if r²SCAN gives it over 0.3 eV at its one k-point. The others are averaged in, and the mean is unsound if they are the majority.", "By our own rule, a cell is partly crystallised if its cations' strongest Bragg peak is over half a perfect crystal's. Glassy ones have 0.15 to 0.4 of it, and some lie between.", "The hybrid's gaps of these glasses can miss those of real films by about 2 eV either way. Silica's is 9.9 eV against a measured 8.9 (Afanas'ev and Stesmans, 2000)."], "against_photoemission": "This very pair wasn't compared. In the check's Al₂O₃ on InAlAs₂, the insulator's conduction edge over the channel's valence edge is 0.50 eV below one group's measured value, and the barrier for holes is 1.56 eV above what follows from that group's gap of the insulator. This design may miss by another amount.", "this_stack": {"electron_barrier_ev": 1.25, "hole_barrier_ev": 4.187, "r2scan_gap_at_one_k_point_ev": 1.726}, "mean_of_all_stacks": {"electron_barrier_ev": 1.444, "hole_barrier_ev": 3.992, "percent_with_a_gap": 100.0}, "partly_crystallised": false, "strongest_bragg_peak_of_the_cations": 0.134, "mean_atom_of_the_channel_faces": {"bonds_to_insulator_anions": 2.312, "bonds_to_insulator_cations": 0.375, "bonds_along_the_face": 0.0, "share_with_under_four_bonds": 0.0}, "largest_force_left_ev_angstrom": 0.083, "quench_ps": 13.8, "structure_from_learned_potential": {"lattice_angstrom": [[11.771, 0.0, 0.0], [0.0, 11.771, 0.0], [0.0, 0.0, 31.499]], "sites_fractional": [["Al", 0.0072, 0.0077, 0.4589], ["In", 0.231, 0.2358, 0.4682], ["Al", 0.0231, 0.5252, 0.4664], ["In", 0.2277, 0.7587, 0.4666], ["Al", 0.5474, 0.0176, 0.4823], ["In", 0.727, 0.2525, 0.4656], ["Al", 0.4451, 0.4941, 0.4684], ["In", 0.7895, 0.773, 0.4744], ["As", 0.115, 0.3765, 0.4206], ["As", 0.3971, 0.1196, 0.4307], ["As", 0.1128, 0.8798, 0.4132], ["As", 0.3682, 0.6329, 0.4179], ["As", 0.597, 0.3866, 0.4232], ["As", 0.8863, 0.1461, 0.4199], ["As", 0.6168, 0.8685, 0.4279], ["As", 0.8885, 0.631, 0.4203], ["Al", 0.0025, 0.2572, 0.3724], ["In", 0.2621, 0.0066, 0.3751], ["Al", 0.9987, 0.7497, 0.3714], ["In", 0.2495, 0.4985, 0.3723], ["Al", 0.4972, 0.2483, 0.3763], ["In", 0.7489, 0.9999, 0.3774], ["Al", 0.5, 0.751, 0.3763], ["In", 0.7477, 0.5011, 0.3758], ["As", 0.1142, 0.125, 0.327], ["As", 0.3858, 0.375, 0.327], ["As", 0.1142, 0.625, 0.327], ["As", 0.3858, 0.875, 0.327], ["As", 0.6142, 0.125, 0.327], ["As", 0.8858, 0.375, 0.327], ["As", 0.6142, 0.625, 0.327], ["As", 0.8858, 0.875, 0.327], ["Al", 0.0, 0.0, 0.2803], ["In", 0.25, 0.25, 0.2803], ["Al", 0.0, 0.5, 0.2803], ["In", 0.25, 0.75, 0.2803], ["Al", 0.5, 0.0, 0.2803], ["In", 0.75, 0.25, 0.2803], ["Al", 0.5, 0.5, 0.2803], ["In", 0.75, 0.75, 0.2803], ["As", 0.1142, 0.375, 0.2336], ["As", 0.3858, 0.125, 0.2336], ["As", 0.1142, 0.875, 0.2336], ["As", 0.3858, 0.625, 0.2336], ["As", 0.6142, 0.375, 0.2336], ["As", 0.8858, 0.125, 0.2336], ["As", 0.6142, 0.875, 0.2336], ["As", 0.8858, 0.625, 0.2336], ["Al", 0.0, 0.25, 0.1868], ["In", 0.25, 0.0, 0.1868], ["Al", 0.0, 0.75, 0.1868], ["In", 0.25, 0.5, 0.1868], ["Al", 0.5, 0.25, 0.1868], ["In", 0.75, 0.0, 0.1868], ["Al", 0.5, 0.75, 0.1868], ["In", 0.75, 0.5, 0.1868], ["As", 0.1142, 0.125, 0.1401], ["As", 0.3858, 0.375, 0.1401], ["As", 0.1142, 0.625, 0.1401], ["As", 0.3858, 0.875, 0.1401], ["As", 0.6142, 0.125, 0.1401], ["As", 0.8858, 0.375, 0.1401], ["As", 0.6142, 0.625, 0.1401], ["As", 0.8858, 0.875, 0.1401], ["Al", 0.9886, 0.0102, 0.093], ["In", 0.2501, 0.2463, 0.0921], ["Al", 0.0087, 0.4925, 0.0932], ["In", 0.2494, 0.7525, 0.0922], ["Al", 0.5003, 0.9995, 0.0952], ["In", 0.7579, 0.2433, 0.0936], ["Al", 0.5009, 0.5026, 0.0968], ["In", 0.7585, 0.7452, 0.0915], ["As", 0.1172, 0.3727, 0.0424], ["As", 0.4041, 0.1313, 0.0505], ["As", 0.1083, 0.8876, 0.0489], ["As", 0.4073, 0.6344, 0.0488], ["As", 0.612, 0.3745, 0.0527], ["As", 0.8932, 0.1409, 0.0395], ["As", 0.6256, 0.8889, 0.0485], ["As", 0.893, 0.6073, 0.0463], ["Al", 0.0544, 0.227, 0.9774], ["In", 0.258, 0.0169, 0.0091], ["Al", 0.0069, 0.7462, 0.0056], ["In", 0.2968, 0.4752, 0.0105], ["Al", 0.5221, 0.2933, 0.9892], ["In", 0.717, 0.0492, 0.9993], ["Al", 0.5416, 0.749, 0.0013], ["In", 0.7313, 0.4867, 0.9976], ["Al", 0.0075, 0.8933, 0.6766], ["O", 0.6923, 0.0549, 0.8343], ["Al", 0.4738, 0.2472, 0.783], ["Al", 0.2293, 0.0515, 0.8945], ["Al", 0.4239, 0.1877, 0.8652], ["O", 0.6648, 0.1816, 0.667], ["O", 0.1066, 0.8445, 0.5208], ["O", 0.1861, 0.5863, 0.6481], ["Al", 0.7033, 0.5402, 0.7193], ["Al", 0.1467, 0.982, 0.5352], ["Al", 0.0649, 0.678, 0.6357], ["O", 0.1099, 0.0716, 0.4924], ["Ga", 0.2466, 0.5245, 0.5955], ["Al", 0.7905, 0.0024, 0.5146], ["O", 0.0249, 0.663, 0.5812], ["O", 0.3648, 0.382, 0.4883], ["O", 0.9594, 0.4502, 0.5054], ["O", 0.3133, 0.9582, 0.7205], ["O", 0.553, 0.6585, 0.9025], ["O", 0.9784, 0.7163, 0.8764], ["O", 0.2699, 0.012, 0.5671], ["O", 0.6715, 0.9437, 0.6072], ["O", 0.8301, 0.5567, 0.9409], ["Ga", 0.4206, 0.6968, 0.5357], ["O", 0.3706, 0.5129, 0.7993], ["O", 0.1228, 0.4391, 0.5869], ["O", 0.1274, 0.3269, 0.9405], ["Al", 0.6174, 0.897, 0.6572], ["Al", 0.2774, 0.6171, 0.7749], ["O", 0.5398, 0.755, 0.5694], ["O", 0.0408, 0.8766, 0.8125], ["O", 0.1313, 0.7303, 0.9735], ["O", 0.8088, 0.8063, 0.78], ["Al", 0.6767, 0.7004, 0.8688], ["Al", 0.4432, 0.4605, 0.7526], ["O", 0.6197, 0.8529, 0.8739], ["O", 0.7526, 0.6893, 0.6109], ["Al", 0.4188, 0.9592, 0.8426], ["O", 0.578, 0.156, 0.7569], ["Al", 0.1912, 0.0608, 0.7148], ["O", 0.1021, 0.6345, 0.4908], ["Al", 0.6608, 0.093, 0.7157], ["Al", 0.0314, 0.72, 0.5294], ["O", 0.9099, 0.8618, 0.6333], ["O", 0.5483, 0.2218, 0.895], ["O", 0.6801, 0.0909, 0.4926], ["Al", 0.9135, 0.8274, 0.9093], ["O", 0.6859, 0.0233, 0.9303], ["Al", 0.2897, 0.7224, 0.8577], ["O", 0.3045, 0.1406, 0.6871], ["O", 0.3978, 0.2998, 0.83], ["O", 0.82, 0.1496, 0.721], ["Al", 0.5902, 0.0321, 0.7915], ["Al", 0.9191, 0.9084, 0.7796], ["O", 0.5647, 0.1523, 0.9778], ["O", 0.9726, 0.2538, 0.5581], ["O", 0.0055, 0.7447, 0.6892], ["O", 0.4017, 0.8168, 0.8647], ["O", 0.9551, 0.4263, 0.8763], ["O", 0.8997, 0.7818, 0.9688], ["O", 0.3368, 0.5917, 0.8726], ["Al", 0.7828, 0.6921, 0.9578], ["O", 0.508, 0.909, 0.8008], ["O", 0.9331, 0.3301, 0.6587], ["Al", 0.1001, 0.4161, 0.8966], ["Al", 0.2642, 0.2604, 0.9481], ["O", 0.3118, 0.5281, 0.7271], ["O", 0.3361, 0.918, 0.6355], ["O", 0.8839, 0.0994, 0.6357], ["Al", 0.546, 0.2185, 0.634], ["O", 0.5059, 0.9856, 0.537], ["O", 0.064, 0.52, 0.7198], ["O", 0.0691, 0.0042, 0.5841], ["O", 0.6882, 0.9751, 0.7516], ["O", 0.2182, 0.2694, 0.5351], ["O", 0.3245, 0.6612, 0.5856], ["O", 0.1254, 0.9846, 0.67], ["O", 0.3781, 0.3297, 0.9746], ["O", 0.7491, 0.8708, 0.6817], ["O", 0.1881, 0.6764, 0.8206], ["Al", 0.3481, 0.4393, 0.8482], ["Al", 0.8136, 0.1363, 0.8213], ["O", 0.2675, 0.9851, 0.844], ["O", 0.6155, 0.3824, 0.9557], ["O", 0.245, 0.9677, 0.9409], ["Al", 0.9651, 0.063, 0.9011], ["O", 0.3046, 0.1812, 0.9023], ["O", 0.8903, 0.9369, 0.4815], ["O", 0.393, 0.3142, 0.7409], ["O", 0.6049, 0.3238, 0.6014], ["Ga", 0.3086, 0.7583, 0.6323], ["O", 0.6349, 0.6913, 0.8135], ["O", 0.5604, 0.3776, 0.782], ["Al", 0.0413, 0.658, 0.7348], ["Al", 0.5983, 0.6576, 0.6082], ["O", 0.2129, 0.4012, 0.8646], ["O", 0.8557, 0.0431, 0.5621], ["O", 0.1807, 0.7144, 0.7427], ["O", 0.8643, 0.9519, 0.8805], ["Al", 0.9581, 0.0987, 0.7381], ["O", 0.5444, 0.9996, 0.6872], ["Al", 0.4982, 0.4404, 0.6163], ["O", 0.5497, 0.5492, 0.7255], ["O", 0.3178, 0.5699, 0.9521], ["O", 0.2054, 0.7565, 0.9015], ["Al", 0.9777, 0.1235, 0.5898], ["Al", 0.7136, 0.8269, 0.7343], ["Ga", 0.8212, 0.2163, 0.6686], ["O", 0.4604, 0.106, 0.8185], ["O", 0.4648, 0.4363, 0.8909], ["O", 0.8748, 0.1712, 0.8712], ["O", 0.3777, 0.7344, 0.7771], ["O", 0.9106, 0.0582, 0.7915], ["Al", 0.5047, 0.8082, 0.9059], ["O", 0.966, 0.6631, 0.7852], ["Al", 0.5248, 0.7648, 0.7863], ["O", 0.458, 0.1003, 0.622], ["O", 0.7678, 0.6759, 0.7096], ["O", 0.8019, 0.609, 0.8522], ["Ga", 0.6983, 0.4023, 0.8037], ["Al", 0.5067, 0.6686, 0.6905], ["O", 0.4507, 0.3247, 0.6554], ["O", 0.7727, 0.7604, 0.9092], ["Ga", 0.8484, 0.3229, 0.8643], ["Al", 0.5907, 0.3643, 0.9011], ["Al", 0.193, 0.5007, 0.6951], ["Al", 0.8222, 0.9726, 0.611], ["Al", 0.1894, 0.9556, 0.6172], ["Al", 0.0485, 0.7285, 0.8264], ["Al", 0.1886, 0.633, 0.9339], ["O", 0.7128, 0.8783, 0.5253], ["O", 0.6613, 0.6637, 0.9879], ["O", 0.0616, 0.1734, 0.7081], ["O", 0.8356, 0.463, 0.5864], ["Al", 0.4332, 0.5686, 0.9128], ["O", 0.0736, 0.5518, 0.9183], ["O", 0.0273, 0.9184, 0.9246], ["Al", 0.8659, 0.463, 0.6468], ["Al", 0.4085, 0.0746, 0.5679], ["O", 0.504, 0.5701, 0.6446], ["Al", 0.8936, 0.3705, 0.5411], ["O", 0.9552, 0.9469, 0.7259], ["O", 0.7525, 0.3356, 0.5273], ["O", 0.134, 0.0562, 0.7674], ["O", 0.1916, 0.1667, 0.9831], ["O", 0.4841, 0.5795, 0.5091], ["O", 0.6038, 0.5248, 0.5797], ["Al", 0.8255, 0.7363, 0.6605], ["Al", 0.1522, 0.8533, 0.9388], ["O", 0.8036, 0.2825, 0.8066], ["Al", 0.804, 0.6528, 0.7974], ["O", 0.4769, 0.8158, 0.9592], ["Al", 0.3977, 0.02, 0.6713], ["Al", 0.5577, 0.0969, 0.9262], ["Ga", 0.3045, 0.8085, 0.7302], ["O", 0.0993, 0.208, 0.6172], ["Al", 0.339, 0.2861, 0.69], ["Al", 0.688, 0.4103, 0.5691], ["O", 0.5723, 0.7701, 0.7334], ["Al", 0.1298, 0.0043, 0.8187], ["O", 0.704, 0.3925, 0.8659], ["O", 0.3473, 0.8076, 0.5089], ["O", 0.7603, 0.5204, 0.772], ["O", 0.9684, 0.1459, 0.9465], ["Al", 0.9163, 0.5742, 0.893], ["Al", 0.7161, 0.9637, 0.8802], ["Al", 0.0777, 0.2716, 0.6667], ["O", 0.8778, 0.6955, 0.5287], ["O", 0.4607, 0.0228, 0.8934], ["O", 0.7476, 0.4521, 0.6783], ["O", 0.5667, 0.7617, 0.6504], ["O", 0.1549, 0.8028, 0.6265], ["Al", 0.8721, 0.6293, 0.5811], ["O", 0.0928, 0.0733, 0.8686], ["O", 0.2037, 0.3541, 0.6793], ["Al", 0.1152, 0.2996, 0.5722], ["O", 0.3667, 0.7276, 0.6858], ["Al", 0.3589, 0.3267, 0.5398], ["Al", 0.6015, 0.8864, 0.5603], ["O", 0.3706, 0.4262, 0.5836], ["O", 0.4374, 0.2057, 0.5464], ["O", 0.9217, 0.602, 0.643]]}, "structure_after_r2scan": {"lattice_angstrom": [[11.771, 0.0, 0.0], [0.0, 11.771, 0.0], [0.0, 0.0, 31.499]], "sites_fractional": [["Al", 0.006, 0.0023, 0.4576], ["In", 0.2361, 0.2337, 0.4658], ["Al", 0.0212, 0.518, 0.4647], ["In", 0.2251, 0.7514, 0.4653], ["Al", 0.5451, 0.013, 0.4807], ["In", 0.7272, 0.2465, 0.4642], ["Al", 0.4458, 0.4867, 0.467], ["In", 0.7885, 0.7666, 0.4724], ["As", 0.1159, 0.3719, 0.4198], ["As", 0.3981, 0.1151, 0.4292], ["As", 0.1133, 0.8754, 0.4125], ["As", 0.3691, 0.6284, 0.4176], ["As", 0.5981, 0.3826, 0.4227], ["As", 0.8854, 0.1426, 0.4192], ["As", 0.615, 0.8641, 0.4269], ["As", 0.8891, 0.6272, 0.4189], ["Al", 0.0015, 0.2553, 0.372], ["In", 0.2603, 0.0042, 0.3746], ["Al", 0.9981, 0.7482, 0.3708], ["In", 0.248, 0.497, 0.3719], ["Al", 0.4968, 0.2468, 0.3757], ["In", 0.7467, 0.9967, 0.3771], ["Al", 0.4982, 0.7488, 0.3756], ["In", 0.7469, 0.4993, 0.3753], ["As", 0.1142, 0.125, 0.327], ["As", 0.3858, 0.375, 0.327], ["As", 0.1142, 0.625, 0.327], ["As", 0.3858, 0.875, 0.327], ["As", 0.6142, 0.125, 0.327], ["As", 0.8858, 0.375, 0.327], ["As", 0.6142, 0.625, 0.327], ["As", 0.8858, 0.875, 0.327], ["Al", 0.0, 0.0, 0.2803], ["In", 0.25, 0.25, 0.2803], ["Al", 0.0, 0.5, 0.2803], ["In", 0.25, 0.75, 0.2803], ["Al", 0.5, 0.0, 0.2803], ["In", 0.75, 0.25, 0.2803], ["Al", 0.5, 0.5, 0.2803], ["In", 0.75, 0.75, 0.2803], ["As", 0.1142, 0.375, 0.2336], ["As", 0.3858, 0.125, 0.2336], ["As", 0.1142, 0.875, 0.2336], ["As", 0.3858, 0.625, 0.2336], ["As", 0.6142, 0.375, 0.2336], ["As", 0.8858, 0.125, 0.2336], ["As", 0.6142, 0.875, 0.2336], ["As", 0.8858, 0.625, 0.2336], ["Al", 0.0, 0.25, 0.1868], ["In", 0.25, 0.0, 0.1868], ["Al", 0.0, 0.75, 0.1868], ["In", 0.25, 0.5, 0.1868], ["Al", 0.5, 0.25, 0.1868], ["In", 0.75, 0.0, 0.1868], ["Al", 0.5, 0.75, 0.1868], ["In", 0.75, 0.5, 0.1868], ["As", 0.1142, 0.125, 0.1401], ["As", 0.3858, 0.375, 0.1401], ["As", 0.1142, 0.625, 0.1401], ["As", 0.3858, 0.875, 0.1401], ["As", 0.6142, 0.125, 0.1401], ["As", 0.8858, 0.375, 0.1401], ["As", 0.6142, 0.625, 0.1401], ["As", 0.8858, 0.875, 0.1401], ["Al", 0.9896, 0.0095, 0.0924], ["In", 0.2493, 0.2466, 0.0919], ["Al", 0.007, 0.4931, 0.0925], ["In", 0.2485, 0.7523, 0.0925], ["Al", 0.4993, 0.0003, 0.0945], ["In", 0.757, 0.2437, 0.0931], ["Al", 0.5, 0.5032, 0.0959], ["In", 0.7569, 0.7458, 0.0918], ["As", 0.113, 0.3687, 0.0409], ["As", 0.4011, 0.1315, 0.0487], ["As", 0.1069, 0.8843, 0.0476], ["As", 0.403, 0.6333, 0.0472], ["As", 0.6056, 0.3689, 0.0517], ["As", 0.8901, 0.1383, 0.0377], ["As", 0.6222, 0.885, 0.0473], ["As", 0.8873, 0.6065, 0.0453], ["Al", 0.0486, 0.218, 0.9759], ["In", 0.2569, 0.012, 0.007], ["Al", 0.0003, 0.7448, 0.0045], ["In", 0.2933, 0.4707, 0.0094], ["Al", 0.516, 0.2868, 0.9878], ["In", 0.7137, 0.0433, 0.9977], ["Al", 0.5366, 0.7459, 0.9998], ["In", 0.7243, 0.4834, 0.997], ["Al", 0.0005, 0.8849, 0.675], ["O", 0.6859, 0.045, 0.8321], ["Al", 0.4686, 0.237, 0.7812], ["Al", 0.2212, 0.0458, 0.8918], ["Al", 0.4189, 0.1767, 0.8635], ["O", 0.6634, 0.1713, 0.6656], ["O", 0.1051, 0.8354, 0.5196], ["O", 0.1826, 0.5762, 0.6454], ["Al", 0.6974, 0.5291, 0.7173], ["Al", 0.1449, 0.9733, 0.5336], ["Al", 0.0616, 0.6691, 0.6338], ["O", 0.1076, 0.0637, 0.4916], ["Ga", 0.2449, 0.5171, 0.5928], ["Al", 0.7886, 0.9955, 0.5116], ["O", 0.0213, 0.6542, 0.5796], ["O", 0.3657, 0.3734, 0.4866], ["O", 0.9517, 0.4418, 0.5018], ["O", 0.3058, 0.9481, 0.7193], ["O", 0.5455, 0.6494, 0.9005], ["O", 0.9715, 0.7073, 0.8741], ["O", 0.2683, 0.0018, 0.5656], ["O", 0.6702, 0.9354, 0.6052], ["O", 0.824, 0.5509, 0.9394], ["Ga", 0.4183, 0.691, 0.5338], ["O", 0.3629, 0.5002, 0.7966], ["O", 0.1216, 0.433, 0.582], ["O", 0.1201, 0.319, 0.9387], ["Al", 0.6144, 0.8886, 0.655], ["Al", 0.2718, 0.6062, 0.773], ["O", 0.539, 0.7472, 0.5671], ["O", 0.0348, 0.8663, 0.8097], ["O", 0.1236, 0.7255, 0.972], ["O", 0.8036, 0.7941, 0.7775], ["Al", 0.6702, 0.6912, 0.8669], ["Al", 0.4375, 0.4499, 0.7503], ["O", 0.6119, 0.8437, 0.8716], ["O", 0.7486, 0.6806, 0.6089], ["Al", 0.4115, 0.9515, 0.8402], ["O", 0.5756, 0.147, 0.7549], ["Al", 0.1858, 0.0513, 0.7122], ["O", 0.1011, 0.6256, 0.4895], ["Al", 0.6606, 0.0838, 0.7145], ["Al", 0.0291, 0.7112, 0.5279], ["O", 0.905, 0.8534, 0.6312], ["O", 0.5437, 0.2148, 0.8927], ["O", 0.6783, 0.0848, 0.49], ["Al", 0.9077, 0.8189, 0.9073], ["O", 0.6795, 0.0141, 0.9279], ["Al", 0.2828, 0.7135, 0.8563], ["O", 0.3004, 0.1303, 0.685], ["O", 0.3915, 0.2892, 0.8281], ["O", 0.8203, 0.1382, 0.7194], ["Al", 0.5841, 0.0223, 0.7892], ["Al", 0.9112, 0.899, 0.7776], ["O", 0.5621, 0.1469, 0.9755], ["O", 0.9714, 0.246, 0.5548], ["O", 0.0015, 0.7361, 0.687], ["O", 0.3931, 0.8107, 0.8635], ["O", 0.9479, 0.418, 0.8745], ["O", 0.8946, 0.7769, 0.9664], ["O", 0.3349, 0.5836, 0.8688], ["Al", 0.7771, 0.6866, 0.9562], ["O", 0.5006, 0.8997, 0.7986], ["O", 0.931, 0.3214, 0.6565], ["Al", 0.0931, 0.4085, 0.8949], ["Al", 0.2578, 0.2541, 0.9462], ["O", 0.3062, 0.5177, 0.7246], ["O", 0.3319, 0.9089, 0.6345], ["O", 0.8808, 0.0925, 0.6324], ["Al", 0.5441, 0.2087, 0.6328], ["O", 0.5046, 0.9783, 0.5351], ["O", 0.0571, 0.5115, 0.7156], ["O", 0.0667, 0.9962, 0.5824], ["O", 0.6833, 0.9641, 0.7499], ["O", 0.2182, 0.2615, 0.5328], ["O", 0.3232, 0.6537, 0.5835], ["O", 0.1199, 0.9737, 0.668], ["O", 0.3721, 0.3241, 0.9721], ["O", 0.7441, 0.86, 0.6801], ["O", 0.1821, 0.668, 0.8187], ["Al", 0.342, 0.4291, 0.8459], ["Al", 0.8071, 0.127, 0.8196], ["O", 0.2603, 0.9797, 0.8407], ["O", 0.6083, 0.3767, 0.9541], ["O", 0.2392, 0.9615, 0.9379], ["Al", 0.9585, 0.0535, 0.8989], ["O", 0.2965, 0.1752, 0.8999], ["O", 0.8874, 0.9298, 0.4781], ["O", 0.388, 0.3034, 0.7387], ["O", 0.6025, 0.3143, 0.6002], ["Ga", 0.3056, 0.7494, 0.6306], ["O", 0.629, 0.6826, 0.8115], ["O", 0.5544, 0.368, 0.7798], ["Al", 0.035, 0.648, 0.7326], ["Al", 0.5947, 0.6491, 0.6062], ["O", 0.2051, 0.3957, 0.8621], ["O", 0.8549, 0.0352, 0.559], ["O", 0.1755, 0.7017, 0.7404], ["O", 0.8576, 0.9427, 0.8781], ["Al", 0.9607, 0.0885, 0.7376], ["O", 0.5407, 0.9897, 0.6854], ["Al", 0.4966, 0.431, 0.6147], ["O", 0.5438, 0.5392, 0.7233], ["O", 0.3102, 0.5628, 0.9493], ["O", 0.1986, 0.7467, 0.9], ["Al", 0.976, 0.1161, 0.5869], ["Al", 0.7073, 0.8161, 0.7324], ["Ga", 0.8206, 0.2058, 0.6673], ["O", 0.4547, 0.0975, 0.8152], ["O", 0.4582, 0.427, 0.8884], ["O", 0.8675, 0.1624, 0.8695], ["O", 0.372, 0.7234, 0.7751], ["O", 0.9047, 0.0482, 0.7902], ["Al", 0.4982, 0.7986, 0.904], ["O", 0.961, 0.6511, 0.7831], ["Al", 0.5183, 0.7553, 0.7845], ["O", 0.4553, 0.091, 0.6203], ["O", 0.7609, 0.6648, 0.7068], ["O", 0.7952, 0.5996, 0.8505], ["Ga", 0.6916, 0.3925, 0.8021], ["Al", 0.5026, 0.6601, 0.6885], ["O", 0.4475, 0.3143, 0.6537], ["O", 0.7664, 0.7525, 0.9069], ["Ga", 0.8416, 0.314, 0.8625], ["Al", 0.5844, 0.3572, 0.8998], ["Al", 0.1881, 0.4915, 0.6925], ["Al", 0.8208, 0.9651, 0.6078], ["Al", 0.1854, 0.9454, 0.6155], ["Al", 0.042, 0.7185, 0.8244], ["Al", 0.179, 0.6259, 0.9337], ["O", 0.7106, 0.8722, 0.5228], ["O", 0.6552, 0.6594, 0.986], ["O", 0.0587, 0.1637, 0.7047], ["O", 0.8337, 0.4533, 0.5848], ["Al", 0.4256, 0.5587, 0.9105], ["O", 0.0656, 0.5439, 0.9168], ["O", 0.0222, 0.9108, 0.9214], ["Al", 0.8634, 0.4544, 0.6455], ["Al", 0.406, 0.0658, 0.5662], ["O", 0.5014, 0.561, 0.6428], ["Al", 0.891, 0.3627, 0.5389], ["O", 0.9487, 0.937, 0.7243], ["O", 0.7493, 0.3267, 0.5262], ["O", 0.1206, 0.0485, 0.7643], ["O", 0.1866, 0.1595, 0.9811], ["O", 0.4811, 0.5717, 0.5083], ["O", 0.6017, 0.5152, 0.5783], ["Al", 0.82, 0.7271, 0.6584], ["Al", 0.1469, 0.8467, 0.9367], ["O", 0.7977, 0.2734, 0.8047], ["Al", 0.7979, 0.6416, 0.7958], ["O", 0.473, 0.8123, 0.9572], ["Al", 0.3946, 0.0105, 0.6697], ["Al", 0.5532, 0.0905, 0.9243], ["Ga", 0.2985, 0.7981, 0.7285], ["O", 0.0974, 0.2014, 0.6142], ["Al", 0.3345, 0.2761, 0.6878], ["Al", 0.6861, 0.4007, 0.5682], ["O", 0.5661, 0.7598, 0.7316], ["Al", 0.1211, 0.9957, 0.8162], ["O", 0.6972, 0.3839, 0.864], ["O", 0.3474, 0.8023, 0.5066], ["O", 0.7539, 0.5101, 0.77], ["O", 0.9643, 0.1364, 0.9441], ["Al", 0.9097, 0.5656, 0.8917], ["Al", 0.7092, 0.9537, 0.8782], ["Al", 0.0747, 0.2626, 0.6639], ["O", 0.8751, 0.6873, 0.5269], ["O", 0.4538, 0.0217, 0.8899], ["O", 0.7444, 0.4413, 0.6766], ["O", 0.5617, 0.7537, 0.6482], ["O", 0.1524, 0.7926, 0.624], ["Al", 0.8689, 0.6219, 0.5793], ["O", 0.0846, 0.0656, 0.8656], ["O", 0.2001, 0.3451, 0.6765], ["Al", 0.1137, 0.2923, 0.569], ["O", 0.3619, 0.7178, 0.684], ["Al", 0.3585, 0.318, 0.5384], ["Al", 0.6003, 0.8788, 0.5582], ["O", 0.3691, 0.4175, 0.582], ["O", 0.4358, 0.1964, 0.5443], ["O", 0.9175, 0.5939, 0.6408]]}, "definitions": "The barrier for holes is the channel's valence edge less the insulator's, and that for electrons is the insulator's conduction edge less the channel's. By our own rule, the glass's valence edge passes over one filled level for every 20 anions, which in oxides usually puts it 0.2 to 0.7 eV under the highest, and with nitrogen can put it further. Its conduction edge passes over up to as many empty levels that are spread over fewer than ten atoms.", "run_times": ["r²SCAN and HSE06 on the channel's crystal in our DFT code (8 atoms): 322 s on 16 vCPUs (Intel Xeon).", "melt, quench and vibrations of the glass with PET-MAD, 6 runs (125 atoms): 2,882 to 3,469 s each on 4 vCPUs (AMD EPYC).", "r²SCAN relaxation of the glass in our DFT code, 6 runs (125 atoms): 82 to 259 s each on 16 vCPUs (AMD EPYC).", "levels of the glass in our DFT code, once with HSE06 and twice with dielectric-dependent PBE0, 6 runs (125 atoms): 186 to 327 s each on 16 vCPUs (AMD EPYC).", "melt and quench of the insulator on the channel with PET-MAD, 10 runs (270 atoms): 1,144 to 2,047 s each on 16 vCPUs (AMD EPYC).", "r²SCAN relaxation of the stack in our DFT code, 10 runs (270 atoms): 190 to 489 s each on 16 vCPUs (AMD EPYC, Intel Xeon)."]}